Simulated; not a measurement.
{"formula": "Rb3CmF8", "space_group": "I4/mmm", "property": "Bader charges", "method": {"name": "r²SCAN, with Bader's analysis of the density", "program": "our DFT code", "known_error": "In our tests on over 100 crystals, our DFT code's and VASP's mean charges of an element differed by 0.01 e in the median, and by about 0.3 e at most, in perchlorates, where our DFT code's match a calculation with all the electrons."}, "notes": ["Sites are numbered by element in the order of the structure's list, and are given only where an element's atoms differ by 0.05 e or more.", "A range is over the atoms of one site, which the magnetic order or its distortion makes unlike.", "A Bader charge is not an oxidation state: in a salt it's usually smaller, and in an alloy it also counts how the atoms share the space.", "Our own script averages the atoms' charges, and gives any maximum of the density on a bond between two like atoms of a non-metal or metalloid to those atoms.", "The values leave out spin–orbit coupling.", "The remaining notes are on the crystal's structure and ground state.", "Nearly all the compounds of Cm from which the hull is built are copies of like elements' compounds, so a missing competing phase is likelier than usual.", "A partly filled 5f shell has several states in r²SCAN, and a calculation can end in one that is up to 0.1 eV per atom above the lowest, with another gap and another ranking of the magnetic orders.", "The ground state's moments on curium are the spins alone, without the orbital moments that spin–orbit coupling brings. The real moments on curium, and their order, may be quite different, or they may vanish.", "r²SCAN puts the filled 5f levels of curium too high and the empty ones too low, so the real gap may be much wider than r²SCAN's, as it was by 1.5 to 2 eV in our tests of three dioxides.", "r²SCAN can choose the wrong magnetic order, or give one to a crystal that really has none."], "caution": "The crystal's structure or ground state is in some doubt; see the notes after the results.", "values": {"mean_charges_e": {"Rb": 0.92, "Cm": 2.77, "F": -0.69}, "charges_of_unlike_sites_e": {"F": {"from": -0.72, "to": -0.67}}, "mean_basin_volumes_Å3": {"Rb": 25.3, "Cm": 13.9, "F": 15.7}}, "structure": {"cell": {"a": 6.138, "c": 12.188}, "sites": [["Rb", "2a", 0, 0, 0], ["Rb", "4d", 0, 0.5, 0.25], ["Cm", "2b", 0, 0, 0.5], ["F", "16m", 0.206, 0.206, 0.3948]], "relaxed_in": "r²SCAN", "starting_structure": "a guess, made by putting other elements into another crystal's structure, with its cell estimated from like compounds, by learned potentials and a fit to DFT's volumes"}, "ground_state": {"method": "r²SCAN", "program": "our DFT code", "energy_above_hull_meV_per_atom": 2, "magnetic_order": "ferromagnetic", "kind_of_order_is_decided_in_this_method": false}, "notes_on_the_results": {"notes": ["The basins leave out 6% of the cell, where the density is under 0.001 electrons per bohr³.", "The remaining notes are on the crystal's structure and ground state.", "The magnetic order is undecided, since the lowest states are too close to rank with confidence.", "A distortion to a lower symmetry strains the crystal by up to 0.5% and shifts atoms by up to 0.03 Å, which is averaged out in the structure that is given."]}, "run_times": {"this_property": ["Our DFT code, r²SCAN single point with Bader charges (12 atoms, 180 k-points, spin-polarised): 21 s on 16 vCPUs (Intel Xeon)."]}}